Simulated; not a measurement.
{"formula": "Bi6ZnO4(AsO4)4", "space_group": "P1", "property": "refractive index and optical absorption", "method": {"name": "r²SCAN with spin–orbit coupling, by independent particles, with the shift that would give HSE06's gap without the coupling, and without excitons, local fields or phonons", "program": "dft", "known_error": "In our tests it missed 15 measured gaps of compounds of Tl, Pb or Bi by 0.4 eV on average, mostly too low, and eight refractive indices were 4% too high."}, "notes": ["Each transition is smeared by 0.1 eV, which limits how well an onset is placed.", "The remaining notes are on the crystal's structure and ground state.", "With spin–orbit coupling a gap in r²SCAN is usually too narrow, so it needn't be nearer the real one than the gap without."], "caution": "The crystal's structure or ground state is in some doubt; see the notes after the results.", "structure": {"cell": {"a": 7.033, "b": 7.654, "c": 9.458, "alpha": 105.22, "beta": 95.47, "gamma": 112.55}, "sites": [["Bi", "1a", 0, 0, 0], ["Bi", "1a", 0.0526, 0.6395, 0.5483], ["Bi", "1a", 0.2096, 0.0744, 0.398], ["Bi", "1a", 0.6036, 0.4841, 0.7426], ["Bi", "1a", 0.7486, 0.9145, 0.5849], ["Bi", "1a", 0.8397, 0.5704, 0.1494], ["Zn", "1a", 0.4851, 0.773, 0.0287], ["As", "1a", 0.0661, 0.388, 0.8334], ["As", "1a", 0.3436, 0.5266, 0.2883], ["As", "1a", 0.4529, 0.0377, 0.8358], ["As", "1a", 0.7295, 0.1553, 0.3218], ["O", "1a", 0.0303, 0.4311, 0.0099], ["O", "1a", 0.0645, 0.1613, 0.7637], ["O", "1a", 0.0643, 0.8802, 0.178], ["O", "1a", 0.1521, 0.6085, 0.3086], ["O", "1a", 0.2429, 0.2725, 0.2249], ["O", "1a", 0.2991, 0.9369, 0.9483], ["O", "1a", 0.307, 0.5623, 0.8344], ["O", "1a", 0.3254, 0.9602, 0.6536], ["O", "1a", 0.4754, 0.5977, 0.4685], ["O", "1a", 0.5006, 0.6262, 0.1783], ["O", "1a", 0.5146, 0.0113, 0.3692], ["O", "1a", 0.5555, 0.2901, 0.9034], ["O", "1a", 0.6402, 0.9492, 0.828], ["O", "1a", 0.7209, 0.0442, 0.1381], ["O", "1a", 0.7404, 0.6885, 0.9597], ["O", "1a", 0.7473, 0.3899, 0.3567], ["O", "1a", 0.8511, 0.7379, 0.6917], ["O", "1a", 0.874, 0.3988, 0.7169], ["O", "1a", 0.947, 0.1773, 0.4329], ["O", "1a", 0.9511, 0.8129, 0.4363]], "relaxed_in": "r²SCAN", "starting_structure": "a guess, made by putting other elements into another crystal's structure, and relaxing or resizing it with learned potentials"}, "values": {"refractive_index_at_long_wavelengths": 2.12, "electronic_permittivity": 4.48, "refractive_index_at_589_nm": 2.18, "refractive_index_at_589_nm_by_polarisation": {"at 25° from b": 2.16, "at 61° from a": 2.19, "at 27° from c": 2.21}, "birefringence_at_long_wavelengths": 0.042, "birefringence_at_589_nm": 0.049, "abbe_number": 23, "onset_of_direct_absorption_at_1_per_μm_eV": 4.28, "onset_above_band_gap_eV": 0.09, "onset_of_direct_absorption_at_10_per_μm_eV": 4.54, "direct_absorption_at_589_nm_per_μm": 0, "efficiency_of_an_ideal_solar_cell_0.5_μm_thick_by_direct_absorption_percent": 0.0}, "ground_state": {"method": "r²SCAN", "program": "dft", "energy_above_hull_meV_per_atom": 0, "magnetic_order": "none"}, "notes_on_the_results": {"notes": ["Every transition is moved up by 0.82 eV, which without the coupling would make the least direct gap 4.73 eV, as in HSE06. The coupling narrows r²SCAN's least direct gap by 0.48 eV, to 3.44 eV, which the shift makes 4.26 eV. It narrows r²SCAN's band gap by 0.48 eV, and the same change turns the 4.67 eV in HSE06 into 4.19 eV.", "The polarisations' onsets lie close together: their spread, from where one reaches 1 per μm to where all do, is 0.04 eV.", "Up to 11 eV, the mean ε₂, smoothed by 0.1 eV, has a peak of 5.5 at 5.7 eV.", "Without the coupling, by the same functional and shift, absorption would reach 1 per μm at 4.76 eV, which is 0.09 eV above its band gap of 4.67 eV; the spread between polarisations would be 0.11 eV; the index at 589 nm would be 2.13; the Abbe number would be 27.6; a film's efficiency would be 0.0%.", "The remaining notes are on the crystal's structure and ground state.", "The ground state's band edges weren't searched for again with spin–orbit coupling, so its gap with that may be too wide.", "Without spin–orbit coupling, a wide gap in r²SCAN of an oxide of Bi is typically within about 10% of the measured edge of absorption."]}, "run_times": {"this_property": ["r²SCAN single point (31 atoms, 24 k-points): 12 s on 16 vCPUs (AMD EPYC).", "HSE06 single point with band energies (31 atoms, 18 k-points, bands at 9 k-points): 88 s on 16 vCPUs (AMD EPYC).", "r²SCAN+SOC single point with band energies (31 atoms, 24 k-points, with a search for the band edges over many further k-points): 54 s on 16 vCPUs (AMD EPYC).", "r²SCAN+SOC single point with independent-particle optics (31 atoms, 36 k-points, 288-point k-mesh for the optics, 470 bands): 19 min on 16 vCPUs (AMD EPYC).", "r²SCAN single point with independent-particle optics, 2 runs (31 atoms, 235 bands): 87 s (48 k-points, k·p interpolation between the k-points) and 3.6 min (36 k-points, 288-point k-mesh for the optics) on 16 vCPUs (AMD EPYC).", "Together these used 7.2 vCPU-hours."]}}